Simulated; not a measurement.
{"formula": "TiCu6Zn5", "space_group": "Cmmm", "property": "plasma frequency and Fermi velocity", "method": {"name": "r²SCAN", "program": "The DFT code and BoltzTraP2 26.3.1", "known_error": "In our tests on 28 metals, its plasma frequencies missed the measured ones by 13% in the median and were mostly too high, most of all in the magnets Fe and FeSn, at 1.7 and 2.6 times the measured."}, "notes": ["BoltzTraP2 interpolated the bands from 1034 irreducible k-points. The sums over the Fermi surface are at 300 K, without spin–orbit coupling. The plasma frequency is Drude's, unscreened. All electrons are taken to have one mean free path λ, which isn't calculated. Correlations that make electrons heavier are left out."], "structure": {"cell": {"a": 4.204, "b": 12.516, "c": 5.802}, "sites": [["Ti", "2a", 0, 0, 0], ["Cu", "4l", 0, 0.5, 0.2518], ["Cu", "8n", 0, 0.1709, 0.2548], ["Zn", "2d", 0, 0, 0.5], ["Zn", "4i", 0, 0.3357, 0], ["Zn", "4j", 0, 0.3382, 0.5]], "relaxed_in": "r²SCAN", "starting_structure": "a calculated one from the Alexandria database"}, "values": {"plasma_frequency_eV": 4.47, "rms_fermi_velocity_1e5_m_per_s": 5.85, "resistivity_times_mean_free_path_1e-16_ohm_m2": 16.0, "lowest_plasma_frequency_eV": 3.44, "highest_plasma_frequency_eV": 5.35, "resistivity_times_mean_free_path_along_best_axis_1e-16_ohm_m2": 10.9, "resistivity_times_mean_free_path_along_worst_axis_1e-16_ohm_m2": 27.1}, "ground_state": {"method": "r²SCAN", "program": "dft", "energy_above_hull_meV_per_atom": 42, "magnetic_order": "none"}, "notes_on_the_results": {"notes": ["The plasma frequency is 5.35 eV along a, 4.42 along c and 3.44 along b, with a root mean square of 4.47. On their own k-mesh, these sums have 0.28 states per eV and atom at the Fermi level.", "The resistivity times λ is 10.9 × 10⁻¹⁶ Ω m² along a, 16.9 along c and 27.1 along b, with a harmonic mean of 16.0.", "The remaining notes are on the crystal's structure and ground state.", "The crystal's relaxation began in space group P2/m with 12 atoms in the primitive cell, and ended within 0.03 Å of the higher symmetry of space group Cmmm."]}, "run_times": {"this_property": ["r²SCAN single point with band energies, 6 runs (12 atoms, 320 k-points): from 14 s (bands at 150 k-points) to 25 s (bands at 320 k-points) on 16 vCPUs (AMD EPYC), summing to 1.8 min.", "BoltzTraP2, band interpolation and Boltzmann transport, 3 runs (12 atoms, 6 bands): from 5 s (150 irreducible k-points) to 10 s (1,034 irreducible k-points) on 4 vCPUs (Intel Xeon), summing to 23 s.", "Together these used 30 vCPU-minutes."]}}